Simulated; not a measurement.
{"property": "core-level binding energies and their shifts (XPS)", "surface": "dried amorphous SiO₂, with strained, exposed Si and 1.4 free OH per nm²", "species": "SiH3(NiPr2) ((diisopropylamino)silane), adsorbed whole. Its N is bonded to 1 Si of the surface.", "structure_from": "r²SCAN+rVV10 in our DFT code relaxed it, after a search with a learned potential. It's the lowest structure found in which the adsorbate stays whole, but the search also met a lower product of a reaction.", "series": ["Core levels after adsorption of the monoaminosilanes on dried amorphous SiO₂, with strained, exposed Si and 1.4 free OH per nm², changing the amino group", "Core levels after adsorption of SiH3(NiPr2) on amorphous SiO₂, changing how the surface is ended"], "slab": "The slab was cut from a glass that the learned potential PET-MAD-S 1.6 quenched from the melt, and that r²SCAN+rVV10 relaxed to zero stress. Its lower part is held, and the cut bonds there are capped with H or OH. That potential chose which silanols to condense, and annealed the top, and r²SCAN+rVV10 then chose among several forms. Here its cell has 58 O, 30 Si, 25 H, 6 C and N in all, on 1.45 nm², which makes 0.69 of the added species per nm². This is one patch of 1.5 nm² of one glass, whose sites differ from each other and from other patches'. It has strained small rings, and hollows about 5 Å deep. Its two silanols are a vicinal pair, with no hydrogen bond. One top Si is strongly flattened, and may be unusually reactive. The clean face is metastable, as a rearranged form of a slab of 95 atoms lies about 2.4 eV lower in r²SCAN+rVV10.", "definition": "A binding energy is the energy that takes one electron out of that atom's core shell, with the other electrons relaxed and the nuclei held, as in the main line of an X-ray photoelectron spectrum (XPS). It counts from the clean face's vacuum level, with the substrate's own lines held where they are on the clean face, as spectra are aligned in practice. A measured spectrum counts from the sample's Fermi level, and so lies several eV lower, so it's the distances between the lines here, the substrate's included, that compare with one. A shift is this line less the other, so that a positive one is a higher binding energy. Its initial-state part is the change in the depth of the shell's Kohn–Sham level without a hole, and its final-state part is the rest, which is negative where the hole is better screened. Satellites, multiplets and vibrations are left out.", "method": "Plane-wave PAW DFT in VASP 6.6.1, in r²SCAN, HSE06 and PBEsol, all on that one structure, with a cutoff of 450 eV, real-space projectors, Gaussian smearing of 0.05 eV, the Γ point, and the Coulomb kernel cut off across the vacuum. The PAW files are O, Si_GW, H, C and N_GW. Each energy is the difference of two self-consistent total energies, with and without the hole (ΔSCF). The hole is spherical and has no spin, and the rest of the core is frozen. The runs have no spin. The electron leaves the slab. Our own classical correction turns the thin slab, with a hole in every cell, into a thick solid with one hole. It treats the hole as a charge in a layered dielectric (after Komsa and Pasquarello, Phys. Rev. Lett. 110, 095505, 2013), whose permittivity is the slab's own answer to a field in r²SCAN. With a hole the bands' fillings are held, with few or no empty bands, so VASP's warnings of too few bands and of their order are expected. The energy is minimised until a step gains under 3 meV, or for at most 16 steps (twice, if those still gain over 30), in PBEsol from the ground state's orbitals, and then in each other functional from the last one's. That aims at the state which grows out of the ground state, though where the hole pulls an empty level down, electrons can drift into it. Charges are Bader's, from critic2, and count the hole's own. They're only a rough guide to a shift, since a hole makes its atom's basin swell, and the border between two atoms of one element moves easily. So a species' gain of Bader electrons overstates what the hole draws from the slab, most of all where its atom is bonded to the surface. A bond here is a distance within about 0.4 Å of the sum of two covalent radii.", "scale": "The calculation gives only differences, so each functional is made to match one measured line of each element, which no shift depends on: Si 2p3/2 at 107.1 eV in SiH4 gas (our estimate from the 107.3 eV that Ozaki et al., 2016 give for Si 2p, which we take for the doublet's centre); N 1s at 405.52 eV in NH3 gas (as given by Jana and Herbert, 2023); C 1s at 290.84 eV in CH4 gas (as given by Wang and Chong, 2025); O 1s at 539.9 eV in H2O gas (as given by Ozaki et al., 2016).", "known_errors": "Our lab check was on OH, water and small molecules on oxides, half of them on TiO₂. r²SCAN missed 14 measured shifts between two lines of one element in one sample by 0.30 eV on average, or 11% of their mean size (HSE06 by 0.31 eV and PBEsol by 0.29 eV), and by 1.1 at most, and had the right sign in 14 of the 14 of 0.2 eV or more. It missed 4 distances between lines of unlike elements by 0.34 eV on average, or 0.16% (HSE06 by 0.26 eV and PBEsol by 0.53 eV), and by 0.5 at most. That met our own marks. It had no case like this one, with such a species on this sort of substrate, so these values' errors may be larger. On the molecules by which we chose the PAW files, r²SCAN's shifts differed on average from those of all-electron PySCF, whose whole core relaxes, by 0.18 eV for Si (7%; 6 molecules; 0.11 eV in the final-state part alone), 0.04 eV for N (1%; 8 molecules; 0.02 eV in the final-state part alone), 0.05 eV for C (1%; 10 molecules; 0.03 eV in the final-state part alone) and 0.03 eV for O (2%; 8 molecules; 0.05 eV in the final-state part alone). In tests on a few insulators and semiconductors, a line moved by 0.03 eV on average and 0.16 at most with the holes twice as far apart, at the same coverage (21 holes, in PBEsol); by 0.03 eV on average and 0.10 at most with a thicker slab (9 holes, in PBEsol); by 0.01 eV on average and 0.08 at most with a finer k-mesh (15 holes, in PBEsol); by 0.03 eV on average and 0.13 at most with a cutoff of 600 eV and exact projectors (9 holes, in r²SCAN). Between our thin slabs of one compound, the distance of the substrate's own lines from each other varies by up to about 0.4 eV (0.7 in SrTiO₃). No shift of a surface species from a free molecule was checked against measurements, and such a one also has the error of the face's vacuum level. The lines are for this coverage, and include the field of the species in the other cells. In three PBEsol tests outside metals, a quarter of the coverage moved a line by 0.14 to 0.37 eV, or 14 to 27% of the species' change to the vacuum level. A line also depends on its structure: bonds 0.02 Å shorter moved one molecule's Hf 4f by 0.22 eV.", "substrate": {"about": "Its own lines are of a hole on one atom near the clean slab's middle, which is only 5 Å under its outermost atoms, moved by their initial-state shifts to the mean of that element's atoms there.", "binding_energy_eV": {"Si 2p3/2": {"r²SCAN": 108.81, "HSE06": 108.85, "PBEsol": 108.57}, "O 1s": {"r²SCAN": 538.17, "HSE06": 538.16, "PBEsol": 538.18}}, "standard_deviation_of_those_atoms'_levels_in_r²SCAN_eV": {"Si": 0.18, "O": 0.16}, "electronic_permittivity_in_the_slab's_middle_in_r²SCAN": 2.3, "change_of_the_vacuum_level_from_the_clean_face's_in_r²SCAN_eV": -0.96}, "lines": [{"line": "Si 2p3/2", "atom": "Si1", "which_is": "Si in SiH3(NiPr2), bonded to 3 H and N", "atoms_like_it_with_itself": 1, "bond_lengths_ang": {"H": [1.47, 1.47, 1.48], "N": [1.84]}, "height_over_the_clean_face's_outermost_heavy_atom_ang": 1.5, "binding_energy_eV": {"r²SCAN": 107.34, "HSE06": 107.4, "PBEsol": 107.23}, "shifts": [{"from": "the substrate's own line", "eV": {"r²SCAN": -1.48, "HSE06": -1.45, "PBEsol": -1.34}, "initial-state_part_in_r²SCAN_eV": -1.11, "final-state_part_in_r²SCAN_eV": -0.37}, {"from": "free SiH3(NiPr2)'s Si bonded to 3 H and N", "eV": {"r²SCAN": 0.92, "HSE06": 0.96, "PBEsol": 0.85}, "initial-state_part_in_r²SCAN_eV": 1.71, "final-state_part_in_r²SCAN_eV": -0.79}], "in_r²SCAN": {"bader_charge_without_and_with_the_hole_e": [2.72, 1.95], "species'_gain_of_bader_electrons_with_the_hole": 0.13, "correction_for_the_hole's_images_already_included_eV": 2.44}}, {"line": "N 1s", "atom": "N2", "which_is": "N in SiH3(NiPr2), bonded to 2 C and Si, and to Si of the surface", "atoms_like_it_with_itself": 1, "bond_lengths_ang": {"C": [1.54, 1.56], "Si": [1.84], "surface Si": [1.98]}, "height_over_the_clean_face's_outermost_heavy_atom_ang": 0.4, "binding_energy_eV": {"r²SCAN": 405.68, "HSE06": 405.84, "PBEsol": 405.78}, "shifts": [{"from": "free SiH3(NiPr2)'s N bonded to 2 C and Si", "eV": {"r²SCAN": 2.05, "HSE06": 2.17, "PBEsol": 1.98}, "initial-state_part_in_r²SCAN_eV": 3.17, "final-state_part_in_r²SCAN_eV": -1.12}], "in_r²SCAN": {"bader_charge_without_and_with_the_hole_e": [-1.54, -1.34], "species'_gain_of_bader_electrons_with_the_hole": 0.15, "correction_for_the_hole's_images_already_included_eV": 2.37}}, {"line": "C 1s", "atom": "C3", "which_is": "C in SiH3(NiPr2), bonded to H, 2 C and N", "atoms_like_it_with_itself": 2, "bond_lengths_ang": {"H": [1.09], "C": [1.52, 1.52], "N": [1.54]}, "height_over_the_clean_face's_outermost_heavy_atom_ang": 0.8, "binding_energy_eV": {"r²SCAN": 291.88, "HSE06": 291.97, "PBEsol": 291.88}, "shifts": [{"from": "free SiH3(NiPr2)'s C bonded to H, N and 2 C", "eV": {"r²SCAN": 0.52, "HSE06": 0.56, "PBEsol": 0.45}, "initial-state_part_in_r²SCAN_eV": 1.33, "final-state_part_in_r²SCAN_eV": -0.81}], "in_r²SCAN": {"bader_charge_without_and_with_the_hole_e": [0.24, -0.78], "species'_gain_of_bader_electrons_with_the_hole": 0.1, "range_of_the_like_atoms'_initial-state_shifts_from_this_one_eV": [0.0, 0.13], "correction_for_the_hole's_images_already_included_eV": 2.4}}, {"line": "C 1s", "atom": "C4", "which_is": "C in SiH3(NiPr2), bonded to 3 H and C", "atoms_like_it_with_itself": 4, "bond_lengths_ang": {"H": [1.08, 1.09, 1.09], "C": [1.52]}, "height_over_the_clean_face's_outermost_heavy_atom_ang": -0.3, "binding_energy_eV": {"r²SCAN": 290.54, "HSE06": 290.56, "PBEsol": 290.48}, "shifts": [{"from": "free SiH3(NiPr2)'s C bonded to 3 H and C", "eV": {"r²SCAN": 0.24, "HSE06": 0.25, "PBEsol": 0.15}, "initial-state_part_in_r²SCAN_eV": 1.05, "final-state_part_in_r²SCAN_eV": -0.81}], "in_r²SCAN": {"bader_charge_without_and_with_the_hole_e": [-0.01, -1.15], "species'_gain_of_bader_electrons_with_the_hole": 0.07, "range_of_the_like_atoms'_initial-state_shifts_from_this_one_eV": [-0.14, 0.21], "correction_for_the_hole's_images_already_included_eV": 2.32}}, {"line": "Si 2p3/2", "atom": "Si5", "which_is": "surface Si bonded to 4 O, and to N of the species", "atoms_like_it_with_itself": 1, "bond_lengths_ang": {"O": [1.7, 1.73, 1.74, 1.75], "species N": [1.98]}, "height_over_the_clean_face's_outermost_heavy_atom_ang": -1.4, "binding_energy_eV": {"r²SCAN": 109.05, "HSE06": 109.14, "PBEsol": 108.79}, "shifts": [{"from": "the substrate's own line", "eV": {"r²SCAN": 0.24, "HSE06": 0.28, "PBEsol": 0.22}, "initial-state_part_in_r²SCAN_eV": 0.72, "final-state_part_in_r²SCAN_eV": -0.48}], "in_r²SCAN": {"bader_charge_without_and_with_the_hole_e": [3.19, 3.19], "correction_for_the_hole's_images_already_included_eV": 2.24}}], "agreement_of_the_functionals": {"shifts_whose_sign_they_agree_on": 6, "shifts_whose_sign_they_disagree_on": 0, "their_mean_span": "0.12 eV, or 13% of the shifts' mean size"}, "clean_face's_top_atoms'_binding_energies_in_r²SCAN_eV": ["Si bonded to 4 O, 1.1 Å deep: 109.34"], "structure": {"about": "In Å, with z along the outward normal. The atoms with lines are numbered, and the rest of the species and the slab's nearest atoms follow.", "cell_ang": [[12.048, 0.0, 0.0], [-0.184, 12.041, 0.0], [0.0, 0.0, 23.0]], "atoms": ["Si1 0.00 0.00 0.00", "N2 1.37 -0.52 -1.13", "C3 1.89 -1.92 -0.77", "C4 3.73 0.19 -1.82", "Si5 0.61 -0.42 -2.95", "H 0.35 -0.55 1.33", "H -1.27 -0.61 -0.41", "H -0.09 1.46 0.14", "C 2.47 0.59 -1.08", "C 2.83 1.11 0.31", "C 2.69 -2.03 0.52", "C 0.74 -2.93 -0.75", "H 4.29 -0.60 -1.31", "H 3.52 -0.12 -2.84", "H 4.38 1.07 -1.87", "H 2.00 1.42 -1.62", "H 1.96 1.33 0.94", "H 3.34 2.06 0.16", "H 3.49 0.45 0.86", "H 2.55 -2.18 -1.59", "H 2.14 -1.68 1.40", "H 3.65 -1.52 0.48", "H 2.90 -3.09 0.67", "H 0.13 -2.88 -1.65", "H 1.17 -3.93 -0.69", "H 0.10 -2.79 0.12", "O 1.52 0.59 -3.96", "O 1.54 -1.77 -3.51", "O -0.93 -1.23 -2.93", "O -0.16 1.04 -2.39", "O 3.73 -1.08 -4.97", "O 3.43 -7.75 -1.53", "Si 2.70 -2.26 -4.53", "O -2.68 0.69 -2.55", "O 3.66 -3.45 -3.93", "O -0.77 0.07 -5.47", "H 4.31 -7.55 -1.23", "O 3.46 -5.16 -2.05", "Si -2.54 -0.86 -3.11", "Si 5.25 -0.63 -5.25", "Si -1.48 1.85 -2.81", "O 5.32 1.01 -5.15", "Si 1.63 1.30 -5.39", "O -1.22 3.36 -2.20", "O 6.22 -1.32 -4.14", "Si 4.60 -4.39 -3.01", "O 1.14 -6.88 -2.29", "O -0.58 -2.57 -5.33", "O -1.23 -6.05 -1.87", "O 5.86 -3.41 -2.53"]}, "run_times": ["the ground state of a slab in VASP, in PBEsol and then r²SCAN and then HSE06, with its answer to a field (120 atoms): 852 s on 16 vCPUs (AMD EPYC).", "a core hole of a slab in VASP, in PBEsol and then r²SCAN and then HSE06, 5 runs (120 atoms): 547 to 714 s each on 16 vCPUs (AMD EPYC)."]}